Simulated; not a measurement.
{"film": "amorphous In–Ga–Zn oxide (In:Ga:Zn = 1:3:6)", "defect": "one added H", "method": "Plane-wave PAW DFT in VASP 6.6.1, with the potentials In_d, Ga_d_GW, Zn, O and H, at 450 eV, in a periodic amorphous cell of about 72 metal atoms, made self-consistent at the one k-point (¼, ¼, ¼). Each run begins with a rough one in PBEsol, which in a charged cell gives a BRMIX warning, as it starts from neutral atoms. Every run is a single point at a structure that r²SCAN relaxed in our DFT code, in a cell that a learned potential had quenched. A defect's structure is a minimum from a search about one site. It needn't be the lowest there, nor its charge the stable one. The cell has one defect for about 100 O, and a uniform background cancels any charge. Its O are matched to the perfect film's by the least movement, which also names any vacant site, and a distance from the defect is from the nearest of that site and its H. r²SCAN and LAK are meta-GGAs, and HSE06 is a screened hybrid. A shift is a core electron's binding energy, as XPS sees it, less its element's mean in the perfect cell. An initial-state shift has no hole, and is that of the depth of r²SCAN's 1s level, for the metals too. A shift with the hole comes from the cost in total energy of taking an electron from one atom's O 1s, In 3d, Ga 2p or Zn 2p shell and out of the cell, while the valence electrons relax, without spin, and the atoms and the other core electrons are held. That cost less the 1s level's depth is set against its mean over eight O, or two atoms of that metal, drawn at random from the perfect cell, and the difference is added to the initial-state shift. A defect's cell is aligned with the perfect one on the levels of the half of the atoms that lie furthest from the defect. The atoms described are any hydroxyl's O, the nearest metal to any H on metal and, where electrons are trapped, the nearby metal or pair of metals whose spheres gain most s electrons in r²SCAN. Beside an H, those must also match the metals that hold the electrons in our DFT code. If that leaves no O or no metal, the most changed one is added, which is that within 4 Å whose 1s level the defect moves most, up or down. In, Ga and Zn count as bonded to O within 2.65, 2.35 and 2.5 Å, and to H within 2.45, 2.2 and 2.25, and H to O within 1.3.", "film's_making": "The film is modelled by 8 cubic, periodic and stoichiometric cells of 154 atoms, with no surface and no hydrogen of their own. A learned potential cooled each from a melt, at 10 K/ps from 1,900 to 700 K, at no pressure. r²SCAN relaxed the cells to zero pressure, though a cube keeps a shear stress of about 1 GPa, and aged them: it put a vacancy (neutral, and +2) or a proton at each O, or a hydride beside each metal atom, relaxed, undid that and relaxed again, and kept any form that was over 0.04 eV lower with no O–O or metal–metal bond. A wider search can still find lower ones. A sputtered or ALD film isn't made so, and its structure may differ.", "known_errors": "An initial-state shift can have the wrong sign beside a defect: in our first 450 or so defects, r²SCAN's hole added 0.4 to 1.0 eV at a hydroxyl, and took 0.3 to 1.0 eV from a metal with trapped electrons, 0.2 ± 0.1 from a hydride's metal and 0.1 ± 0.2 from an O beside a vacancy. Beside a charged defect that was alone, with no free carriers, the shifts would be roughly 0.2 eV higher for each positive charge and lower for each negative one, which can be 100% of them, and that isn't added. The few drawn atoms leave the zero of the shifts with a hole unsure by about 0.04 eV, or 8% of a shift of 0.5 eV. In five defects' cells, a cutoff of 600 eV or four k-points moved r²SCAN's shifts by at most 0.01 eV, or 2% of their mean size. Between gases, such shifts were within about 5% of those of PySCF with all electrons, though each metal had only two or three gases. No larger cell was tried, and no second code has repeated a film.", "lab_check": "Against hydroxyls' measured O 1s shifts in eight crystalline hydroxides and oxyhydroxides, r²SCAN's were 14% (0.16 eV) off on average, mostly too small, which passes our bar of 25%. LAK's and HSE06's were 12% off. In amorphous InGaZnO₄, ZnGa₂O₄ and ZnAl₂O₄, seven separations of O 1s from a metal's line, less the same in that metal's own oxide, were 92% (0.23 eV) off in r²SCAN, which misses that bar, though the sources themselves scatter by 0.1 to 0.3 eV. The shifts of metal–metal bonds in GaSe and InSe had the right sign and were 33% too small, but are too few for a test. No shift at a vacancy or a hydride was checked.", "series": "XPS shifts: added H atoms in amorphous In–Ga–Zn oxide (In:Ga:Zn = 1:3:6)", "cell": {"name": "cell 7, site 73", "atoms_with_no_defect": "In7 Ga21 Zn42 O84", "side_Å": 12.59, "film's_density_g/cm³": 5.44}, "charge": "−1", "hydrogen_is": "H on metal", "atoms_within_4_Å_of_the_defect_or_described_below,_by_their_numbers_in_this_cell,_xyz_in_Å": "H 154: 0.00 0.00 0.00; Ga 14: 0.98 -0.36 -1.19; Ga 12: -1.67 -1.01 0.11; O 143: -1.81 0.06 1.60; O 134: 2.28 0.88 -0.76; O 96: -0.65 -2.52 -0.04; O 89: -2.27 -0.10 -1.48; O 150: 0.37 -0.05 -2.89; Ga 19: -0.48 -0.13 2.89; O 126: 1.67 -2.08 -1.27; O 103: 0.72 1.29 2.58; In 5: 2.33 1.43 1.22; O 93: -0.98 2.95 1.08; Zn 64: 0.75 -3.00 1.20; O 111: 0.28 -1.83 2.94; Zn 58: -2.71 1.86 1.23; Zn 47: -2.42 1.92 -1.81; O 124: -0.82 3.06 -1.95; Zn 53: 0.08 -3.31 -1.69; In 6: -1.54 -0.88 -3.33; O 151: -3.32 -1.93 0.23", "about_this_form": ["This form came from a search for H on metal, which usually isn't the lowest at this charge: in r²SCAN a hydroxyl beside a metal–metal bond is often lower."], "atoms": [{"line": "O 1s of atom 96", "is": "the most changed O within 4 Å", "neighbours_(and_how_many_O_each_metal_has)": "Ga at 1.83 Å (4 O), Zn at 1.93 Å (4 O), Zn at 1.98 Å (4 O)", "from_the_defect_Å": 2.61, "in_the_perfect_film": "Ga at 1.84 Å (4 O), Ga at 1.86 Å (4 O), Zn at 1.99 Å (4 O)", "moved_from_there_Å": 1.25, "initial-state_shift_in_r²SCAN_eV": -0.46, "of_which_the_change_from_the_perfect_film_eV": -0.87, "shift_with_the_hole_eV": {"r²SCAN": -0.47, "LAK": -0.46, "HSE06": -0.48}}, {"line": "Ga 2p of atom 14", "is": "the nearest metal to an H on metal", "neighbours": "O at 1.83, 1.85 and 1.85 Å; H at 1.58 Å; nearest metal Zn at 2.95 Å", "from_the_defect_Å": 1.58, "in_the_perfect_film": "O at 1.82, 1.82, 1.84 and 1.86 Å; nearest metal Zn at 2.92 Å", "moved_from_there_Å": 0.44, "initial-state_shift_in_r²SCAN_eV": -0.24, "of_which_the_change_from_the_perfect_film_eV": 0.03, "shift_with_the_hole_eV": {"r²SCAN": -0.4, "LAK": -0.39, "HSE06": -0.43}}], "other_atoms_within_4_Å": {"columns": "the atom (and its neighbours), its distance from the defect in Å, its initial-state shift in r²SCAN, and the change in that from the perfect film, in eV", "rows": ["Ga 12 (4 O and 1 H, was 4 O) 1.96 0.03 -0.05", "O 143 (Ga2Zn) 2.42 0.05 -0.02", "O 134 (InGaZn) 2.56 -0.02 -0.17", "O 89 (InGaZn2) 2.71 0.31 0.17", "O 150 (InGaZn) 2.91 -0.41 -0.07", "Ga 19 (4 O) 2.93 0.09 -0.02", "O 126 (GaZn2) 2.95 -0.55 -0.30", "O 103 (InGa2) 2.97 0.42 0.05", "In 5 (4 O) 2.99 0.40 0.11", "O 93 (Ga2Zn) 3.29 0.02 0.08", "Zn 64 (4 O) 3.31 0.22 -0.10", "O 111 (Ga2Zn) 3.47 0.37 -0.08", "Zn 58 (4 O) 3.51 -0.18 0.10", "Zn 47 (4 O) 3.58 -0.18 0.23", "O 124 (GaZn2) 3.72 -0.01 0.11", "Zn 53 (4 O) 3.72 -0.04 -0.27", "In 6 (5 O) 3.78 -0.06 0.16", "O 151 (InGaZn2) 3.85 0.20 -0.20"]}, "initial-state_shifts_in_r²SCAN_of_the_cell's_84_O": {"mean_change_from_the_perfect_film_of_the_11_within_4_Å_eV": -0.12, "greatest_eV": {"here": 1.01, "at_the_same_sites_in_the_perfect_film": 0.74}, "number_over_+0.8_eV": {"here": 1, "at_the_same_sites_in_the_perfect_film": 0}}, "rough_addition_to_the_shifts_beside_the_defect_if_it_were_alone,_with_no_background_or_free_carriers,_as_a_point_charge_in_the_film's_calculated_static_permittivity_eV": -0.23, "mean_seconds_for_one_hole_on_16_vCPUs,_with_the_last_two_starting_from_r²SCAN's_orbitals": {"the start in PBEsol": 168, "r²SCAN": 206, "LAK": 270, "HSE06": 1869}, "run_times": ["r²SCAN ground state, with core levels and field gradients, in VASP, 2 runs (154 to 155 atoms): 504 to 630 s each on 16 vCPUs (AMD EPYC).", "single points with a core hole in r²SCAN, then LAK, then HSE06, in VASP, 2 runs (155 atoms): 2,294 to 2,736 s each on 16 vCPUs (AMD EPYC).", "LAK ground state, with core levels and field gradients, in VASP (155 atoms): 566 s on 16 vCPUs (Intel Xeon).", "HSE06 ground state, with core levels and field gradients, in VASP (155 atoms): 3,285 s on 16 vCPUs (AMD EPYC)."]}